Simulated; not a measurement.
{"formula": "LaMg2Ge2", "space_group": "P4/mmm", "property": "electric field gradients and quadrupole couplings", "method": {"name": "r²SCAN", "program": "dft", "known_error": "In our tests on 74 crystals, 83 quadrupole couplings of various elements lay typically 10% from the measured ones, and within 25% four times in five, though small ones can be far off."}, "notes": ["The gradients are for atoms at rest. Vzz is the tensor's principal value of largest size. A coupling is the size of eQVzz/h, for the isotope's tabulated quadrupole moment Q (Stone, IAEA, INDC(NDS)-0833, 2021)."], "caution": "Some of these results are doubtful; see the notes after them.", "structure": {"cell": {"a": 4.35, "c": 5.933}, "sites": [["La", "1a", 0, 0, 0], ["Mg", "2e", 0, 0.5, 0.5], ["Ge", "2h", 0.5, 0.5, 0.2052]], "relaxed_in": "r²SCAN", "starting_structure": "a calculated one, made by putting other elements into a structure from the Materials Project or the Crystallography Open Database and relaxing it with the learned potential PET-OMat"}, "values": {"sites": {"La": {"Vzz_1e21_V_per_m2": 3.77, "asymmetry": 0.0, "Vzz_axis": "along c", "isotope": "139La", "quadrupole_coupling_size_MHz": 18.8, "highest_NQR_line_MHz": 4.03}, "Mg": {"Vzz_1e21_V_per_m2": 0.44, "asymmetry": 0.45, "isotope": "25Mg", "quadrupole_coupling_size_MHz": 2.12, "highest_NQR_line_MHz": 0.614}, "Ge": {"Vzz_1e21_V_per_m2": 6.38, "asymmetry": 0.0, "isotope": "73Ge", "quadrupole_coupling_size_MHz": 30.2, "highest_NQR_line_MHz": 5.04}}}, "ground_state": {"method": "r²SCAN", "program": "dft", "energy_above_hull_meV_per_atom": 16, "magnetic_order": "none"}, "notes_on_the_results": {"notes": ["At Mg and Ge, a coarser mesh of k-points may change the gradient by up to a quarter, or by 0.04 × 10²¹ V/m² where it is small."]}, "run_times": {"this_property": ["r²SCAN single point with electric field gradients, 2 runs (5 atoms): 16 s (1,694 k-points) and 29 s (3,528 k-points) on 4 vCPUs (Intel Xeon)."]}}